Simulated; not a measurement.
{"formula": "EuBi2O4I", "space_group": "P4/mmm", "property": "band gap and magnetic moments under pressure", "method": {"name": "r²SCAN, from cells of slightly less and more volume with the shape and atoms relaxed, at 0 K", "program": "dft", "known_error": "In our tests of r²SCAN on nine mostly stiff crystals without moments, the gap's dE/d ln V was on average 1.0 eV from the measured one and its dE/dP 7 meV per GPa, though a soft crystal's error per GPa can be many times that, and those tests say nothing of a magnet's slopes."}, "notes": ["The slopes leave out spin–orbit coupling, which can change them.", "The remaining notes are on the crystal's structure and ground state.", "r²SCAN puts Eu's filled 4f levels too high, which narrows the gap of a compound of divalent Eu or closes it, and its volume can be 5% too small. It also binds trivalent Eu too weakly, by about 0.6 eV for each Eu atom beyond its usual error, in our test against measurement.", "Beside the open 4f shell of trivalent Ce, Eu or Yb, the gap in r²SCAN usually opens at the 4f levels, and was 4 to 8 times too narrow in our tests on five oxides.", "With spin–orbit coupling a gap in r²SCAN is usually too narrow, so it needn't be nearer the real one than the gap without.", "r²SCAN can choose the wrong magnetic order, or give one to a crystal that really has none."], "caution": "Some of these results are doubtful; see the notes after them.", "values": {"gap_slope_with_pressure_meV_per_GPa": null, "gap_slope_with_log_volume_eV": null, "least_direct_gap_slope_with_log_volume_eV": null, "log_moment_slope_with_log_volume": 0.06, "hydrostatic_bulk_modulus_GPa": 63.3}, "structure": {"cell": {"a": 3.944, "c": 9.708}, "sites": [["Eu", "1a", 0, 0, 0], ["Bi", "2h", 0.5, 0.5, 0.2568], ["O", "4i", 0, 0.5, 0.1462], ["I", "1b", 0, 0, 0.5]], "relaxed_in": "r²SCAN", "starting_structure": "a measured one from the Crystallography Open Database"}, "ground_state": {"method": "r²SCAN", "program": "dft", "energy_above_hull_meV_per_atom": 0, "band_gap_eV": 0.55, "band_gap_with_spin_orbit_eV": 0.38, "magnetic_order": "antiferromagnetic"}, "notes_on_the_results": {"notes": ["With 2% less and more volume (steps of 0.02 in ln V), and the shape and atoms relaxed, in the same magnetic order, the pressure changes by +1.33 and −1.20 GPa, which is a bulk modulus of 63.3 GPa. Each 1% of volume changes a by 0.18% and c by 0.64%.", "The r²SCAN gap changes by +65 meV when squeezed and by −173 meV when stretched. Those make no single slope. The squeezed side alone gives a dE/d ln V of −3.25 eV and the stretched side −8.64, and neither counts as a result.", "The least direct gap changes by +96 meV when squeezed and by −177 meV when stretched. Those make no single slope. The squeezed side alone gives a dE/d ln V of −4.78 eV and the stretched side −8.83, and neither counts as a result.", "The integral of the spin density's size, which is 0.79 μB per atom, changes by −0.11% when squeezed and by +0.11% when stretched, so d ln m/d ln V is 0.06.", "The remaining notes are on the crystal's structure and ground state.", "Its Eu has a moment of about 6 μB, which marks it as trivalent, or nearly so. The real trivalent ion has no moment in its ground state, since its orbital moment, which is left out here, cancels its spin. r²SCAN also puts its one empty majority-spin 4f level at or just above the Fermi level, which closes any real gap or makes it far too narrow."]}, "run_times": {"this_property": ["r²SCAN relaxation in a fixed cell, 6 runs (16 atoms, 126 k-points, spin-polarised): from 22 s (1 step) to 44 s (4 steps) on 16 vCPUs (AMD EPYC), summing to 3.4 min.", "r²SCAN single point with band energies, 3 runs (16 atoms, 126 k-points, spin-polarised): from 19 s to 30 s (both of those: bands at 57 k-points) on 16 vCPUs (AMD EPYC), summing to 72 s.", "Together these used 73 vCPU-minutes."]}}